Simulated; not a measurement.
{"formula": "Ag8AuIn2", "space_group": "C2/m", "property": "Bader charges", "method": {"name": "r²SCAN, with Bader's analysis of the density", "program": "our DFT code", "known_error": "In our tests on over 100 crystals, our DFT code's and VASP's mean charges of an element differed by 0.01 e in the median, and by about 0.3 e at most, in perchlorates, where our DFT code's match a calculation with all the electrons."}, "notes": ["Sites are numbered by element in the order of the structure's list, and are given only where an element's atoms differ by 0.05 e or more.", "A Bader charge is not an oxidation state: in a salt it's usually smaller, and in an alloy it also counts how the atoms share the space.", "Our own script averages the atoms' charges, and gives any maximum of the density on a bond between two like atoms of a non-metal or metalloid to those atoms.", "Electrons between the atoms, as in an electride, count as an atom's unless the density has a maximum there.", "The values leave out spin–orbit coupling."], "values": {"mean_charges_e": {"Ag": -0.04, "Au": -0.39, "In": 0.37}, "charges_of_unlike_sites_e": {"Ag1": -0.07, "Ag2": -0.08, "Ag3": -0.04, "Ag4": 0.02}, "mean_basin_volumes_Å3": {"Ag": 17.7, "Au": 20.4, "In": 18.9}}, "structure": {"cell": {"a": 15.015, "b": 4.181, "c": 6.651, "beta": 106.7}, "sites": [["Ag", "4i", 0.0882, 0, 0.4512], ["Ag", "4i", 0.1777, 0, 0.9126], ["Ag", "4i", 0.3647, 0, 0.8177], ["Ag", "4i", 0.457, 0, 0.2713], ["Au", "2a", 0, 0, 0], ["In", "4i", 0.2775, 0, 0.3512]], "relaxed_in": "r²SCAN", "starting_structure": "a calculated one from the Alexandria database"}, "ground_state": {"method": "r²SCAN", "program": "our DFT code", "energy_above_hull_meV_per_atom": 41, "magnetic_order": "none"}, "run_times": {"this_property": ["Our DFT code, r²SCAN single point with Bader charges (11 atoms, 450 k-points): 10 s on 16 vCPUs (AMD EPYC)."]}}